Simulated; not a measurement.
{"formula": "TiTa2W3", "space_group": "P4/mmm", "property": "Bader charges", "method": {"name": "r²SCAN, with Bader's analysis of the density", "program": "our DFT code", "known_error": "In our tests on over 100 crystals, our DFT code's and VASP's mean charges of an element differed by 0.01 e in the median, and by about 0.3 e at most, in perchlorates, where our DFT code's match a calculation with all the electrons."}, "notes": ["Sites are numbered by element in the order of the structure's list, and are given only where an element's atoms differ by 0.05 e or more.", "A Bader charge is not an oxidation state: in a salt it's usually smaller, and in an alloy it also counts how the atoms share the space.", "Our own script averages the atoms' charges, and gives any maximum of the density on a bond between two like atoms of a non-metal or metalloid to those atoms.", "Electrons between the atoms, as in an electride, count as an atom's unless the density has a maximum there.", "The values leave out spin–orbit coupling."], "values": {"mean_charges_e": {"Ti": 1.2, "Ta": 0.66, "W": -0.84}, "charges_of_unlike_sites_e": {"W1": -0.68, "W2": -0.92}, "mean_basin_volumes_Å3": {"Ti": 10.0, "Ta": 14.7, "W": 19.9}}, "structure": {"cell": {"a": 3.216, "c": 9.582}, "sites": [["Ti", "1a", 0, 0, 0], ["Ta", "2g", 0, 0, 0.3309], ["W", "1d", 0.5, 0.5, 0.5], ["W", "2h", 0.5, 0.5, 0.1644]], "relaxed_in": "r²SCAN", "starting_structure": "a calculated one from the Alexandria database"}, "ground_state": {"method": "r²SCAN", "program": "our DFT code", "energy_above_hull_meV_per_atom": 84, "magnetic_order": "none"}, "run_times": {"this_property": ["Our DFT code, r²SCAN single point with Bader charges (6 atoms, 864 k-points): 31 s on 4 vCPUs (AMD EPYC)."]}}